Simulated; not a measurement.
{"formula": "Zr8Ge2C3N3", "space_group": "P-3m1", "property": "optical response and colour of a metal", "method": {"name": "r²SCAN", "program": "dft", "known_error": "In our tests on 21 metals, its reflectance near 633 nm missed the measured one by 4 percentage points in the median, but by 19 to 28 in copper, TiN and AuAl₂, and in an earlier test by 38 in VN."}, "notes": ["The spectrum is that of independent particles, without local fields or spin–orbit coupling. The free electrons' damping isn't calculated, but taken as 0.1 eV. The transitions between bands are smeared by 0.1 eV, and their lifetimes, which would smooth peaks and dips, are left out.", "A reflectance is a flat surface's at normal incidence, and the colour is that of its mirror reflection in daylight. They and ε are means over polarisations. The film is free-standing and has that mean ε, and the sunlight is AM1.5G. The sphere is far smaller than the wavelength, and a value for a range is a mean over photon energy.", "The lowest plasmon is taken as the first energy at which ε₁ rises through zero with an ε₂ under 2, or under 5 if that zero is sharp. The strongest peak of energy loss can lie far higher. Over 8 eV ε₁ often grazes zero, so the plasmon can be many eV wide, and another zero could have counted. Its energy hasn't been tested against measurement."], "values": {"unscreened_plasma_energy_of_free_electrons_eV": 3.63, "least_unscreened_plasma_energy_over_polarisations_eV": 2.72, "polarisation_of_plasmon_and_onset": "across c", "lowest_plasmon_eV": 15.83, "interband_onset_eV": null, "reflectance_percent": {"450 nm": 48, "550 nm": 58, "633 nm": 59, "650 nm": 59}, "permittivity_at_633_nm": {"ε1": -4.5, "ε2": 22}, "interband_ε2": {"0.5 eV": 79, "0.75 eV": 43, "1 eV": 36, "1.25 eV": 32, "1.5 eV": 25, "2 eV": 21, "3 eV": 10, "5 eV": 7.6}, "plasmonic_quality_−ε1/ε2_at_633_nm": 0.21, "colour_CIELAB": {"L*": 81, "a*": -3, "b*": 8, "C*": 9}, "sunlight_absorbed_by_an_opaque_piece_percent": 40, "daylight_through_a_10_nm_film_percent": 24, "width_of_hyperbolic_range_eV": 0.0, "absorption_of_a_small_sphere_in_water_um2_per_um3": {"400 to 700 nm": 19, "700 to 1350 nm": 5.0}, "mean_interband_ε2_from_800_to_2500_nm": 39}, "structure": {"cell": {"a": 3.305, "c": 24.309}, "sites": [["Zr", "2c", 0, 0, 0.1641], ["Zr", "2c", 0, 0, 0.3411], ["Zr", "2d", "1/3", "2/3", 0.0546], ["Zr", "2d", "1/3", "2/3", 0.4447], ["Ge", "2d", "1/3", "2/3", 0.2525], ["C", "1a", 0, 0, 0], ["C", "2d", "1/3", "2/3", 0.8856], ["N", "1b", 0, 0, 0.5], ["N", "2d", "1/3", "2/3", 0.6069]], "relaxed_in": "r²SCAN", "starting_structure": "a calculated one from the Open Quantum Materials Database"}, "ground_state": {"method": "r²SCAN", "program": "dft", "energy_above_hull_meV_per_atom": 82, "magnetic_order": "none"}, "notes_on_the_results": {"notes": ["The free electrons' plasma energy is 3.63 eV (4.0 across c and 2.7 along c). The plasmon is given for light polarised across c, where the crystal conducts best. That polarisation's ε₁ first rises through zero at 3.83 eV, but with an ε₂ of 7.3 that is too damped to count as a plasmon. The lowest zero that is sharp, or has little loss, is the plasmon at 15.83 eV.", "For light polarised across c, the ε₂ of the transitions between bands is already over 1 at 0.3 eV, the lowest energy that is looked at, so no onset is given. A clear window, in which it stays under 1 just above the plasmon, is looked for only where the plasmon lies under 5 eV.", "At 633 nm, depending on the polarisation, it reflects 61% across c and 56% along c, a contrast of 5 points.", "The absorption of a small sphere of it in water has no strong, clear peak between 0.5 and 5 eV, but rises to 49 μm² per μm³ by 5 eV. The sphere's plasmon needs ε₁ near −3.5 and a small ε₂.", "From 3.18 eV to 3.82 eV, ε₁ is negative for one polarisation and positive for another, and that is the widest of several such stretches. But to count as hyperbolic it has to be larger in size than ε₂ in both, and no such range is 0.05 eV wide. Within that stretch it comes nearest at 3.52 eV, where ε is −2.2 + 8.4i across c and 2.2 + 8.1i along c."]}, "run_times": {"this_property": ["r²SCAN single point with independent-particle optics (16 atoms, 338 k-points, 188 bands, k·p interpolation between the k-points): 4.7 min on 4 vCPUs (Intel Xeon)."]}}